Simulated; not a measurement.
{"formula": "DyCu4Ag", "space_group": "F-43m", "property": "surface energy and work function", "of": {"face": "(1 1 0)", "terminations": ["DyCu2Ag, with 2 Cu at 1.25 Å beneath it as cut", "2 Cu, with DyCu2Ag at 1.25 Å beneath it as cut"]}, "method": {"name": "r²SCAN on a slab", "program": "our DFT code", "known_error": "In our r²SCAN tests, work functions were 0.2 eV too low on average and up to 0.7 (37 faces of 16 crystals), and five elements' mean surface energies within 21% of measurement; compounds' are untested."}, "notes": ["The surface stress is rough: in our test on one face of a metal, it went from 0.8 to 1.9 N/m with the mesh and the thickness.", "The cut breaks 19.8 Cu–Ag (2.93 Å), 19.8 Dy–Cu (2.93 Å), 17.0 Cu–Cu (2.48 to 2.52 Å) and 5.7 Dy–Ag (3.06 Å) bonds per nm², for the two new faces together.", "The slab's two sides differ, so its energy and stress are their means, and any pair of numbers is in the order of the terminations.", "The slab is bare and stoichiometric. A learned potential (PET-OMat) chose its cut and starting positions, from which r²SCAN relaxed it, with its middle held. A reconstruction may have been missed, and no other thickness was tried.", "The remaining notes are on the crystal's structure and ground state.", "Dy is calculated as trivalent, with its 4f electrons held in the core, so their moment and levels are left out. Its PAW file is pslibrary's, regenerated with an added f projector that was set by agreement with VASP."], "structure": {"cell": {"a": 7.068}, "sites": [["Dy", "4a", 0, 0, 0], ["Cu", "16e", 0.6239, 0.6239, 0.6239], ["Ag", "4c", 0.25, 0.25, 0.25]], "relaxed_in": "r²SCAN", "starting_structure": "a calculated one from the Materials Project", "slab": {"atoms": 30, "thickness_A": 12.5, "surface_cell": {"a": 5.0, "b": 7.07, "gamma": 90.0}}}, "values": {"mean_surface_energy_J_per_m2": 1.65, "work_function_eV": [3.35, 4.3], "mean_tensile_surface_stress_averaged_over_directions_N_per_m": 0.9, "outer_atoms_move_out_from_slab_middle_A": [{"Cu": -0.12, "Dy": -0.07, "Ag": -0.2}, {"Cu": -0.12}]}, "ground_state": {"method": "r²SCAN", "program": "our DFT code", "energy_above_hull_meV_per_atom": 0, "magnetic_order_without_4f_moments": "none"}, "notes_on_the_results": {"notes": ["Another cut of this face gives 1.65 J/m²."]}, "run_times": {"this_property": ["The learned potential PET-OMat, first guess at the structure, which DFT may not use (6 atoms): 10 s on 4 vCPUs (Intel Xeon).", "The learned potential PET-OMat, screening and relaxations of candidate slabs, 3 runs (at most 112 atoms): from 43 s (1 face) to 3.4 min (7 faces) on 16 vCPUs, summing to 4.9 min.", "Our DFT code, r²SCAN relaxation in a fixed cell, 7 runs (cell with vacuum): from 25 s (24 atoms, 64 k-points, 5 steps) to 2.0 min (48 atoms, 32 k-points, 4 steps) on 16 vCPUs (AMD EPYC), summing to 6.5 min.", "Our DFT code, r²SCAN single point, 9 runs: from 33 s (24 atoms, 121 k-points, cell with vacuum) to 1.8 min (48 atoms, 66 k-points, cell with vacuum) on 16 vCPUs (AMD EPYC), summing to 9.0 min.", "Our DFT code, r²SCAN single point, 3 runs (6 atoms): from 74 s (1,936 k-points) to 2.6 min (2,288 k-points) on 4 vCPUs (AMD EPYC), summing to 5.3 min.", "Together these used 5.8 vCPU-hours.", "These runs were for 7 cuts of its faces together."]}}